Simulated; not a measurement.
{"material": "amorphous Hf₃₁Ta₂₆Sr₂₃Si₂₀ oxide", "family": "amorphous high-κ oxides", "design": {"base": "Ta", "second": "Sr", "second_percent": 23, "third": "Si", "third_percent": 20, "fourth": "Hf", "fourth_percent": 31, "nitrogen": 0}, "nominal_atomic_percent": {"Hf": 10.69, "O": 65.52, "Si": 6.9, "Sr": 7.93, "Ta": 8.97}, "method": "One cell of this glass, which learned potentials quenched from the melt and DFT then relaxed. One cell's values scatter about the glass's. Springs kept the hot anions from pairing. So fast a quench leaves more disorder than a real glass has, and the composition may really crystallise or unmix. VASP then calculated the cells in r²SCAN+rVV10 at one k-point, without spin. A cell counts as relaxed if no force is over 0.15 eV/Å. A learned potential proposes how the ions follow a strain or a field, and directions in which it slides are pinned. That can leave one cell's modulus a fifth too high. The moduli are Voigt's averages, an upper bound. Neighbours are counted within 1.32 times the cation's usual distance to its three nearest anions, and their means are over the cations. The mean bond length averages each kind of bond's median. The formation energy is from the elements' crystals and molecules, whose runs had their own cutoff and k-meshes, with no correction. The electrons' responses are plain r²SCAN's. The spectrum is of independent electrons on a finer mesh, with the empty bands raised by HSE06's shift. Tauc's line is fitted where α is 30,000 to 200,000 per cm, and no gap is given where it ends well below the cells' lowest transitions. The index is at 633 nm, from ε∞ in a finite field, with that spectrum's dispersion.", "check_against_measurements": {"summary": "Against measurements on dense films and bulk glasses of oxides and oxynitrides, this method's mean error, and its root-mean-square error in a change, were: density 1% low and 5% (45 cases); Young's modulus 18% low and 21% (29 cases); index 1% high and 3% (34 cases); dielectric constant κ 3% low and 37% (76 cases); Tauc gap 13% low and 23% (31 cases, and 1 with no value). Over amorphous materials of all sorts, they were 1% high and 2% for 50 bond lengths, and 1% high and 13% for 53 coordination numbers. No formation energy or thermal conductivity was compared.", "properties": {"density": {"bar": "met", "least_change_taken_as_resolved": "12%"}, "Young's modulus": {"bar": "missed, with an error in a change of 21% (23% among films), against a bar of 11% and 64% for predicting no change", "least_change_taken_as_resolved": "26%"}, "refractive index": {"bar": "missed, with an error in a change of 4.1% among films, against a bar of 3.5% and 19% for predicting no change", "least_change_taken_as_resolved": "7%"}, "dielectric constant κ": {"bar": "missed, with an error in a change of 37% (45% among films), against a bar of 15% and 90% for predicting no change", "least_change_taken_as_resolved": "57%"}, "Tauc gap": {"bar": "missed, with an error in a change of 23%, against a bar of 9% and 39% for predicting no change", "least_change_taken_as_resolved": "26%"}, "mean bond length": {"bar": "missed, with an error in a change of 2.7% among films, against a bar of 2% and 22% for predicting no change", "least_change_taken_as_resolved": "4%"}, "mean coordination number": {"bar": "missed, with an error in a change of 13% (15% among films), against a bar of 10% and 69% for predicting no change", "least_change_taken_as_resolved": "17%"}}}, "atoms_in_the_cell": {"Hf": 11, "O": 67, "Si": 6, "Sr": 8, "Ta": 10}, "density_g_per_cm3": 6.309, "mean_coordination": 5.829, "mean_bond_length_angstrom": 2.143, "formation_energy_ev_per_atom": -3.317, "static_dielectric_constant": 11.901, "refractive_index": 1.846, "tauc_gap_ev": 5.223, "electronic_dielectric_constant": 3.315, "hse06_gap_between_levels_at_gamma_ev": 4.904, "failures": ["It gave no elastic constants. They came out unstable, which this method's noise can cause."], "structure_from_the_learned_potential": {"cubic_cell_side_angstrom": 11.532, "positions_angstrom": {"Hf": [[2.892, 4.973, 3.14], [0.078, 5.69, 7.935], [2.738, 7.707, 7.301], [6.322, 2.79, 5.044], [3.324, 3.585, 6.311], [8.032, 4.661, 3.097], [9.198, 7.331, 10.059], [9.282, 0.434, 6.4], [5.162, 6.136, 5.272], [4.742, 9.295, 4.829], [0.815, 10.224, 6.612]], "O": [[8.34, 2.973, 4.331], [4.039, 3.737, 2.016], [7.58, 3.421, 1.602], [3.811, 9.677, 3.154], [4.504, 7.9, 6.237], [4.176, 7.395, 8.825], [10.381, 2.082, 6.1], [3.313, 3.553, 8.536], [0.872, 7.07, 6.613], [11.288, 9.155, 5.271], [8.844, 8.739, 8.791], [6.365, 10.548, 9.394], [8.074, 5.748, 9.573], [2.849, 6.295, 1.558], [3.968, 5.316, 10.752], [10.893, 3.55, 4.143], [10.356, 11.288, 1.076], [1.322, 0.913, 9.516], [6.714, 5.926, 2.232], [3.292, 1.274, 1.709], [7.532, 7.589, 11.372], [0.409, 1.326, 3.472], [2.148, 2.918, 10.88], [9.487, 5.428, 7.352], [6.578, 10.167, 4.422], [2.98, 8.813, 0.356], [7.867, 3.569, 6.838], [7.756, 10.235, 6.745], [5.049, 10.756, 6.271], [6.63, 4.787, 4.618], [0.255, 3.917, 9.094], [2.023, 6.008, 8.688], [4.028, 0.575, 10.296], [1.316, 5.866, 4.309], [5.334, 8.02, 1.647], [2.311, 8.956, 5.551], [1.69, 2.416, 7.007], [7.136, 0.987, 5.756], [10.629, 10.859, 7.454], [9.217, 11.038, 10.264], [9.326, 5.426, 4.617], [8.21, 1.15, 0.647], [9.847, 8.388, 0.201], [8.194, 0.78, 8.187], [5.782, 4.739, 8.651], [4.246, 4.377, 4.667], [1.947, 9.378, 8.17], [6.922, 2.953, 10.597], [2.129, 3.21, 4.594], [10.838, 7.203, 3.626], [5.644, 1.787, 0.999], [11.466, 4.351, 6.388], [0.952, 4.639, 2.107], [7.904, 10.134, 0.781], [1.615, 8.438, 2.926], [1.633, 11.24, 0.342], [9.724, 5.178, 2.015], [6.797, 6.426, 6.726], [10.991, 6.628, 9.613], [3.844, 6.755, 3.798], [7.991, 8.163, 2.382], [9.396, 11.226, 4.637], [6.205, 7.688, 4.197], [5.294, 1.946, 3.579], [1.274, 0.309, 5.628], [5.002, 2.607, 6.565], [3.719, 5.558, 6.789]], "Si": [[8.967, 11.282, 0.322], [4.579, 2.225, 2.15], [6.586, 10.996, 5.804], [8.347, 8.578, 0.829], [6.493, 7.469, 2.607], [7.092, 2.324, 0.507]], "Sr": [[1.707, 10.996, 2.766], [1.481, 5.342, 11.31], [5.852, 1.779, 8.803], [8.875, 8.833, 4.664], [9.615, 1.34, 2.887], [4.174, 9.612, 9.952], [6.36, 5.304, 11.398], [0.055, 10.363, 10.368]], "Ta": [[2.67, 1.122, 11.377], [8.042, 10.52, 8.775], [3.383, 8.077, 1.953], [0.916, 7.771, 4.549], [7.504, 5.196, 7.842], [3.982, 5.492, 8.962], [0.662, 2.124, 5.091], [9.656, 4.016, 5.849], [11.131, 5.261, 3.245], [1.594, 2.66, 8.935]]}}, "structure_relaxed_by_dft": {"cubic_cell_side_angstrom": 11.457, "positions_angstrom": {"Hf": [[2.881, 4.851, 3.135], [0.099, 5.64, 7.905], [2.678, 7.784, 7.326], [6.187, 2.894, 5.025], [3.314, 3.607, 6.34], [7.954, 4.669, 3.018], [9.16, 7.251, 9.957], [9.071, 0.596, 6.227], [5.114, 6.173, 5.245], [4.593, 9.335, 4.778], [0.595, 10.193, 6.601]], "O": [[8.243, 3.006, 4.292], [4.07, 3.638, 2.011], [7.524, 3.388, 1.526], [3.703, 9.612, 3.061], [4.404, 7.929, 6.169], [4.155, 7.49, 8.814], [10.29, 2.155, 6.057], [3.246, 3.651, 8.508], [0.898, 6.982, 6.544], [11.065, 9.031, 5.309], [8.992, 8.613, 8.61], [6.717, 10.448, 9.372], [8.076, 5.637, 9.551], [2.75, 6.188, 1.553], [3.949, 5.369, 10.723], [10.783, 3.595, 4.122], [10.299, 11.098, 1.322], [1.491, 0.803, 9.439], [6.629, 5.93, 2.131], [3.296, 1.168, 1.681], [7.35, 7.688, 11.137], [0.443, 1.478, 3.431], [2.3, 2.78, 10.803], [9.451, 5.454, 7.296], [6.431, 10.202, 4.371], [2.762, 8.661, 0.275], [7.789, 3.624, 6.748], [7.676, 10.258, 6.658], [4.919, 10.78, 6.255], [6.598, 4.882, 4.539], [0.311, 3.888, 9.096], [2.009, 6.086, 8.662], [4.125, 0.171, 10.377], [1.275, 5.84, 4.234], [5.18, 8.008, 1.501], [2.19, 8.994, 5.525], [1.723, 2.378, 6.976], [7.004, 1.062, 5.758], [10.29, 10.818, 7.348], [9.548, 10.872, 10.217], [9.246, 5.457, 4.527], [8.355, 1.186, 0.481], [9.742, 8.243, 0.218], [8.248, 0.875, 8.167], [5.742, 4.837, 8.631], [4.317, 4.303, 4.697], [1.591, 9.286, 8.142], [6.741, 2.808, 10.497], [2.134, 3.283, 4.597], [10.735, 7.195, 3.548], [5.736, 1.574, 1.113], [11.435, 4.317, 6.354], [0.94, 4.512, 2.093], [7.868, 10.14, 0.627], [1.513, 8.381, 2.901], [1.518, 11.123, 0.417], [9.635, 5.156, 1.916], [6.755, 6.472, 6.686], [10.982, 6.588, 9.62], [3.785, 6.652, 3.74], [7.815, 8.191, 2.275], [9.312, 11.257, 4.501], [6.045, 7.729, 4.084], [5.213, 1.886, 3.629], [1.099, 0.336, 5.598], [4.978, 2.621, 6.624], [3.704, 5.591, 6.764]], "Si": [[9.095, 11.189, 0.302], [4.577, 2.096, 2.148], [6.456, 10.986, 5.781], [8.227, 8.568, 0.736], [6.335, 7.467, 2.5], [7.084, 2.214, 0.473]], "Sr": [[1.498, 10.938, 2.793], [1.465, 5.17, 11.238], [5.839, 1.416, 8.739], [8.712, 8.891, 4.562], [9.59, 1.465, 2.788], [5.018, 9.19, 10.574], [6.312, 5.124, 11.284], [0.429, 9.651, 10.456]], "Ta": [[2.698, 0.906, 11.254], [8.381, 10.5, 8.66], [3.192, 7.993, 1.917], [0.845, 7.718, 4.573], [7.445, 5.211, 7.792], [3.949, 5.582, 8.928], [0.646, 2.197, 5.096], [9.577, 4.069, 5.786], [11.043, 5.266, 3.163], [1.639, 2.597, 8.913]]}}, "run_times": ["melt and quench on the learned potential PET-MAD-S 1.6 (with VASP's single points, to correct its pressure), 6 runs (98 to 102 atoms): 6,413 to 8,268 s each on 4 vCPUs (AMD EPYC).", "r²SCAN+rVV10 relaxation in VASP, 6 runs (98 to 102 atoms): 409 to 2,184 s each on 16 vCPUs (AMD EPYC, Intel Xeon).", "r²SCAN response to a field in VASP, 4 runs (98 to 102 atoms): 995 to 2,995 s each on 16 vCPUs (AMD EPYC, Intel Xeon).", "r²SCAN+rVV10 force constants in VASP, 4 runs (98 to 102 atoms): 769 to 1,602 s each on 16 vCPUs (AMD EPYC).", "r²SCAN+rVV10 elastic constants in VASP, 5 runs (98 to 102 atoms): 1,031 to 1,876 s each on 16 vCPUs (AMD EPYC).", "HSE06 levels in VASP, 4 runs (98 to 102 atoms): 220 to 429 s each on 16 vCPUs (AMD EPYC).", "r²SCAN optical spectrum in VASP, 4 runs (98 to 102 atoms): 550 to 794 s each on 16 vCPUs (AMD EPYC, Intel Xeon).", "r²SCAN response to a field in VASP (again, by damped steps, as the Born charges had missed their sum rule) (102 atoms): 1,980 s on 16 vCPUs (Intel Xeon).", "r²SCAN+rVV10 elastic constants in VASP, with no result: 1,473 s on 16 vCPUs (Intel Xeon)."]}